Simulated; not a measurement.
{"formula": "AcTeF", "space_group": "P-6m2", "property": "band gap", "method": {"name": "HSE06, without phonons or spin–orbit coupling, but for the values that name the coupling", "program": "dft", "known_error": "In our tests on 150 semiconductors to which it gave 1 to 4 eV, HSE06 missed the measured gap by 0.3 eV on average, and was up to about 1 eV too narrow in ionic ones."}, "notes": ["The change that spin–orbit coupling makes to the gap is from HSE06 made self-consistent with it.", "In our tests on 16 gaps under 4 eV, HSE06 with the coupling was 0.2 eV narrower than measured on average, and it can be 1 eV narrower in an ionic crystal."], "structure": {"cell": {"a": 4.429, "c": 4.65}, "sites": [["Ac", "1a", 0, 0, 0], ["Te", "1d", "1/3", "2/3", 0.5], ["F", "1e", "2/3", "1/3", 0]], "relaxed_in": "r²SCAN+rVV10", "starting_structure": "a calculated one from the Alexandria database"}, "values": {"band_gap_eV": 1.76, "gap_type": "direct", "valence_top_at": "Γ", "conduction_bottom_at": "Γ", "least_direct_gap_eV": 1.76, "band_gap_with_spin_orbit_eV": 1.43, "least_direct_gap_with_spin_orbit_eV": 1.43}, "ground_state": {"method": "r²SCAN+rVV10", "program": "dft", "energy_above_hull_meV_per_atom": 0, "band_gap_eV": 1.42, "band_gap_with_spin_orbit_eV": 1.13, "magnetic_order": "none"}, "run_times": {"this_property": ["HSE06 single point, 2 runs (3 atoms): 9 s (6×6×6 k-mesh) and 11 s (4×4×4 k-mesh) on 16 vCPUs (Intel Xeon).", "HSE06+SOC single point (3 atoms, 4×4×4 k-mesh): 2.0 min on 16 vCPUs (Intel Xeon).", "Together these used 37 vCPU-minutes."]}}